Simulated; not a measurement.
{"series": "The ions of HfCl(OMe)ₙ, in the gas", "what_changes": "the number of OMe ligands, n", "about": "These values are gathered from the members' own records, and the series may have further members that aren't given here. A pair of members is compared in the methods that have both. The methods disagree on it if two put it in opposite orders, each by more than any stated margin, and it's otherwise too close to tell if one is within that margin. Signs are counted likewise. A percentage is null where the mean size is within the margin. Agreement between methods doesn't show that they're right.", "quantities": [{"quantity": "the vertical ionisation energy, in eV", "methods_and_checks": ["Single points in PySCF, in a triple-zeta basis with diffuse functions (quadruple zeta for CCSD(T)), on ωB97X-D3(BJ) structures, with a shared spin–orbit shift and, unless the value is vertical, zero-point energy. A member may never have been made. The check that follows covers only the members that are marked as within it. On 24 measured vertical ionisation energies of transition metals' compounds (d⁰ and d¹⁰ halides and oxides, metallocenes and two carbonyls), ωB97M-V is off by a mean of 0.22 eV (2.3%), which passes the limit of 5% that was set beforehand, as do its trends."], "members": [{"member": "HfCl", "note": "The spin–orbit shift, which is only rough for a transition metal's ions, is 0.11 eV for this value. In ωB97M-V, HfCl⁺ at the neutral's structure is a mixture of spins (⟨S²⟩ is 0.46, against 0.00 for a pure singlet), and no energy is corrected for that. Its own record has more doubts.", "ωB97M-V": 7.12, "PBE0-D3(BJ)": 7.05, "r²SCAN-D4": 6.94, "B2GP-PLYP-D3(BJ)": 7.09, "CCSD(T)": 7.19}, {"member": "HfCl(OMe)", "ωB97M-V": 7.53, "PBE0-D3(BJ)": 7.25, "r²SCAN-D4": 7.33, "B2GP-PLYP-D3(BJ)": 7.34, "CCSD(T)": 7.5}, {"member": "HfCl(OMe)2", "ωB97M-V": 6.76, "PBE0-D3(BJ)": 6.81, "r²SCAN-D4": 6.87, "B2GP-PLYP-D3(BJ)": 6.72, "CCSD(T)": 6.75}, {"member": "HfCl(OMe)3", "ωB97M-V": 10.17, "PBE0-D3(BJ)": 9.57, "r²SCAN-D4": 9.14, "B2GP-PLYP-D3(BJ)": 9.94}], "agreement": {"margin": 0.05, "all methods": {"on_each_member's_sign": {"agree": 4, "disagree": 0}, "on_each_pair's_order": {"agree": 6, "disagree": 0}}, "PBE0-D3(BJ) against ωB97M-V": {"on_each_member's_sign": {"agree": 4, "disagree": 0}, "on_each_pair's_order": {"agree": 6, "disagree": 0}, "mean_difference": -0.225, "mean_absolute_difference_as_percent_of_the_mean_size": 3.2, "mean_absolute_difference_in_changes_between_members_as_percent_of_their_mean_size": 20.3}, "r²SCAN-D4 against ωB97M-V": {"on_each_member's_sign": {"agree": 4, "disagree": 0}, "on_each_pair's_order": {"agree": 6, "disagree": 0}, "mean_difference": -0.325, "mean_absolute_difference_as_percent_of_the_mean_size": 4.8, "mean_absolute_difference_in_changes_between_members_as_percent_of_their_mean_size": 32.3}, "B2GP-PLYP-D3(BJ) against ωB97M-V": {"on_each_member's_sign": {"agree": 4, "disagree": 0}, "on_each_pair's_order": {"agree": 6, "disagree": 0}, "mean_difference": -0.123, "mean_absolute_difference_as_percent_of_the_mean_size": 1.6, "mean_absolute_difference_in_changes_between_members_as_percent_of_their_mean_size": 7.0}, "CCSD(T) against ωB97M-V": {"on_each_member's_sign": {"agree": 3, "disagree": 0}, "on_each_pair's_order": {"agree": 3, "disagree": 0}, "mean_difference": 0.01, "mean_absolute_difference_as_percent_of_the_mean_size": 0.5, "mean_absolute_difference_in_changes_between_members_as_percent_of_their_mean_size": 13.0}}}, {"quantity": "the adiabatic ionisation energy, in eV", "methods_and_checks": ["Single points in PySCF, in a triple-zeta basis with diffuse functions (quadruple zeta for CCSD(T)), on ωB97X-D3(BJ) structures, with a shared spin–orbit shift and, unless the value is vertical, zero-point energy. A member may never have been made. Each ion has the lowest form that any start reached. Other isomers weren't searched for, and may lie lower. The check that follows covers only the members that are marked as within it. On 23 measured adiabatic ionisation energies of transition metals' compounds (small oxides, carbonyls, Cp compounds and three monofluorides), ωB97M-V is off by a mean of 0.22 eV (2.9%), which passes the limit of 5% that was set beforehand, as do its trends."], "members": [{"member": "HfCl", "note": "The spin–orbit shift, which is only rough for a transition metal's ions, is 0.11 eV for this value. In the reference determinant of B2GP-PLYP-D3(BJ), HfCl is a mixture of spins (⟨S²⟩ is 0.90, against 0.75 for a pure doublet), which makes B2GP-PLYP-D3(BJ) less sure. Its own record has more doubts.", "ωB97M-V": 6.98, "PBE0-D3(BJ)": 6.92, "r²SCAN-D4": 6.83, "B2GP-PLYP-D3(BJ)": 6.97, "CCSD(T)": 7.07}, {"member": "HfCl(OMe)", "ωB97M-V": 6.97, "PBE0-D3(BJ)": 6.63, "r²SCAN-D4": 6.6, "B2GP-PLYP-D3(BJ)": 6.82, "CCSD(T)": 7.01}, {"member": "HfCl(OMe)2", "ωB97M-V": 6.5, "PBE0-D3(BJ)": 6.51, "r²SCAN-D4": 6.53, "B2GP-PLYP-D3(BJ)": 6.46, "CCSD(T)": 6.52}, {"member": "HfCl(OMe)3", "note": "In r²SCAN-D4 the adiabatic ionisation energy is above the vertical one, by up to 0.14 eV in electronic energy, which a method's own lowest structures and states couldn't give. These are single points on ωB97X-D3(BJ)'s, so at least one of the two values is poor there.", "ωB97M-V": 9.58, "PBE0-D3(BJ)": 9.4, "r²SCAN-D4": 9.24, "B2GP-PLYP-D3(BJ)": 9.65}], "agreement": {"margin": 0.05, "all methods": {"on_each_member's_sign": {"agree": 4, "disagree": 0}, "on_each_pair's_order": {"agree": 5, "disagree": 0, "too_close_to_tell": 1}}, "PBE0-D3(BJ) against ωB97M-V": {"on_each_member's_sign": {"agree": 4, "disagree": 0}, "on_each_pair's_order": {"agree": 5, "disagree": 0, "too_close_to_tell": 1}, "mean_difference": -0.143, "mean_absolute_difference_as_percent_of_the_mean_size": 2.0, "mean_absolute_difference_in_changes_between_members_as_percent_of_their_mean_size": 12.6}, "r²SCAN-D4 against ωB97M-V": {"on_each_member's_sign": {"agree": 4, "disagree": 0}, "on_each_pair's_order": {"agree": 5, "disagree": 0, "too_close_to_tell": 1}, "mean_difference": -0.208, "mean_absolute_difference_as_percent_of_the_mean_size": 3.0, "mean_absolute_difference_in_changes_between_members_as_percent_of_their_mean_size": 15.0}, "B2GP-PLYP-D3(BJ) against ωB97M-V": {"on_each_member's_sign": {"agree": 4, "disagree": 0}, "on_each_pair's_order": {"agree": 5, "disagree": 0, "too_close_to_tell": 1}, "mean_difference": -0.0325, "mean_absolute_difference_as_percent_of_the_mean_size": 0.9, "mean_absolute_difference_in_changes_between_members_as_percent_of_their_mean_size": 7.5}, "CCSD(T) against ωB97M-V": {"on_each_member's_sign": {"agree": 3, "disagree": 0}, "on_each_pair's_order": {"agree": 2, "disagree": 0, "too_close_to_tell": 1}, "mean_difference": 0.05, "mean_absolute_difference_as_percent_of_the_mean_size": 0.7, "mean_absolute_difference_in_changes_between_members_as_percent_of_their_mean_size": 14.6}}}, {"quantity": "the adiabatic electron affinity, in eV", "methods_and_checks": ["Single points in PySCF, in a triple-zeta basis with diffuse functions (quadruple zeta for CCSD(T)), on ωB97X-D3(BJ) structures, with a shared spin–orbit shift and, unless the value is vertical, zero-point energy. A member may never have been made. Each ion has the lowest form that any start reached. Other isomers weren't searched for, and may lie lower. The check that follows covers only the members that are marked as within it. On 36 measured adiabatic electron affinities of transition metals' compounds (mostly oxides and carbonyls, with only two halides), ωB97M-V is off by a mean of 0.20 eV (9.8%), which passes the limit of 12% that was set beforehand, as do its trends."], "members": [{"member": "HfCl", "note": "The spin–orbit shift, which is only rough for a transition metal's ions, is 0.14 eV for this value. In the reference determinant of B2GP-PLYP-D3(BJ), HfCl is a mixture of spins (⟨S²⟩ is 0.90, against 0.75 for a pure doublet), which makes B2GP-PLYP-D3(BJ) less sure.", "ωB97M-V": 0.33, "PBE0-D3(BJ)": 0.51, "r²SCAN-D4": 0.6, "B2GP-PLYP-D3(BJ)": 0.36, "CCSD(T)": 0.38}, {"member": "HfCl(OMe)", "ωB97M-V": 0.66, "PBE0-D3(BJ)": 0.82, "r²SCAN-D4": 0.78, "B2GP-PLYP-D3(BJ)": 0.69, "CCSD(T)": 0.68}, {"member": "HfCl(OMe)2", "ωB97M-V": 0.62, "PBE0-D3(BJ)": 0.54, "r²SCAN-D4": 0.46, "B2GP-PLYP-D3(BJ)": 0.64, "CCSD(T)": 0.75}, {"member": "HfCl(OMe)3", "note": "In ωB97M-V the anion lies above the neutral and a free electron, so it's at best metastable.", "ωB97M-V": -0.28, "PBE0-D3(BJ)": -0.26, "r²SCAN-D4": -0.18, "B2GP-PLYP-D3(BJ)": -0.35}], "agreement": {"margin": 0.05, "all methods": {"on_each_member's_sign": {"agree": 4, "disagree": 0}, "on_each_pair's_order": {"agree": 4, "disagree": 2}}, "PBE0-D3(BJ) against ωB97M-V": {"on_each_member's_sign": {"agree": 4, "disagree": 0}, "on_each_pair's_order": {"agree": 4, "disagree": 0, "too_close_to_tell": 2}, "mean_difference": 0.07, "mean_absolute_difference_as_percent_of_the_mean_size": 23.3, "mean_absolute_difference_in_changes_between_members_as_percent_of_their_mean_size": 29.6}, "r²SCAN-D4 against ωB97M-V": {"on_each_member's_sign": {"agree": 4, "disagree": 0}, "on_each_pair's_order": {"agree": 4, "disagree": 1, "too_close_to_tell": 1}, "mean_difference": 0.0825, "mean_absolute_difference_as_percent_of_the_mean_size": 34.4, "mean_absolute_difference_in_changes_between_members_as_percent_of_their_mean_size": 42.1}, "B2GP-PLYP-D3(BJ) against ωB97M-V": {"on_each_member's_sign": {"agree": 4, "disagree": 0}, "on_each_pair's_order": {"agree": 5, "disagree": 0, "too_close_to_tell": 1}, "mean_difference": 0.0025, "mean_absolute_difference_as_percent_of_the_mean_size": 7.9, "mean_absolute_difference_in_changes_between_members_as_percent_of_their_mean_size": 10.0}, "CCSD(T) against ωB97M-V": {"on_each_member's_sign": {"agree": 3, "disagree": 0}, "on_each_pair's_order": {"agree": 2, "disagree": 0, "too_close_to_tell": 1}, "mean_difference": 0.0667, "mean_absolute_difference_as_percent_of_the_mean_size": 12.4, "mean_absolute_difference_in_changes_between_members_as_percent_of_their_mean_size": 33.3}}}, {"quantity": "the peak of the total cross section for ionisation by electrons, in Å²", "methods_and_checks": ["The binary-encounter-Bethe (BEB) model, on PySCF's Hartree–Fock orbitals with its threshold moved to DFT's ionisation energy, or on G₀W₀'s levels from ωB97X-D3(BJ). Both have core potentials beyond Ne. On 1 measured peak cross section of a transition metal's compound, BEB on Hartree–Fock's levels is off by 0.30 Å² (2.0%), but that is too few to judge."], "members": [{"member": "HfCl", "note": "In the reference determinant of B2GP-PLYP-D3(BJ), HfCl is a mixture of spins (⟨S²⟩ is 0.90, against 0.75 for a pure doublet), which makes B2GP-PLYP-D3(BJ) less sure.", "BEB on Hartree–Fock's levels": 9.36, "BEB on G₀W₀'s levels": 10.0}, {"member": "HfCl(OMe)", "BEB on Hartree–Fock's levels": 12.2, "BEB on G₀W₀'s levels": 13.7}, {"member": "HfCl(OMe)2", "BEB on Hartree–Fock's levels": 15.7, "BEB on G₀W₀'s levels": 18.0}, {"member": "HfCl(OMe)3", "BEB on Hartree–Fock's levels": 19.3, "BEB on G₀W₀'s levels": 22.3}], "agreement": {"BEB on G₀W₀'s levels against BEB on Hartree–Fock's levels": {"on_each_member's_sign": {"agree": 4, "disagree": 0}, "on_each_pair's_order": {"agree": 6, "disagree": 0}, "mean_difference": 1.86, "mean_absolute_difference_as_percent_of_the_mean_size": 13.2, "mean_absolute_difference_in_changes_between_members_as_percent_of_their_mean_size": 23.6}}}, {"quantity": "the mean static electronic polarisability, in Å³", "methods_and_checks": ["ωB97M-V without its VV10 term, in PySCF, with all electrons in x2c-TZVPPall and diffuse functions. The polarisability is the electronic part alone, from the dipole in small static fields. The check that follows covers only the members that are marked as within it. On 16 measured polarisabilities (of hydrides, halides, three metallocenes and OsO4), ωB97M-V is off by a mean of 0.31 Å³ (3.6%), which passes the limit of 6% that was set beforehand, as do its trends."], "members": [{"member": "HfCl", "note": "In the reference determinant of B2GP-PLYP-D3(BJ), HfCl is a mixture of spins (⟨S²⟩ is 0.90, against 0.75 for a pure doublet), which makes B2GP-PLYP-D3(BJ) less sure.", "ωB97M-V": 14.1}, {"member": "HfCl(OMe)", "ωB97M-V": 14.4}, {"member": "HfCl(OMe)2", "ωB97M-V": 14.8}, {"member": "HfCl(OMe)3", "ωB97M-V": 16.0}]}]}